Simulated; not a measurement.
{"material": "amorphous SiO₂/largely crystalline HfO₂ with an oxide layer of 75% Be and 25% In", "family": "dipole layers between amorphous silica and largely crystalline hafnia", "design": {"dopant": "In", "codopant": "Be", "share": 75}, "added_cations_1e14_per_cm2": {"Be": 5.44, "In": 1.81}, "method": "Learned potentials made this structure. NEP89 quenched the two films, and PET-MAD relaxed them, and then, with every mass set to 25 u, melted the middle of the stack at 5000 K, held it at 3200 K for 4.5 ps, cooled it to 1400 K in 9 ps and then to 100 K, and relaxed it. r²SCAN at 500 eV (PAW, Γ point, dipole correction) then relaxed it for up to 12 steps, towards 0.12 eV/Å. Atoms tagged 0 stayed where the potentials put them, and those tagged 2 moved as one body. The undoped stacks' and crystalline oxides' values were calculated beforehand in the DFT code, with the same PAW files. A threshold shift is the vacuum step of a blank, which is the same stack with a layer of HfO₂, less this stack's.", "check_against_measurements": "This method missed its check: for six elements, differences between mean shifts were 0.32 V off, where 0.25 was allowed and predicting no change gives 0.44. That supports a large change's direction, and not its size. The other quantities are unchecked. No measured shift was compared for Be. No measured shift was compared for In.", "limits": "There is no silicon channel, gate metal or fixed charge, and the layer was put at the interface by hand. The potentials have no explicit long-range electrostatics. PET-MAD's energies favour large dipoles more than r²SCAN's do, so it probably exaggerates differences between layers. The slab's free faces can set its gap. The melt's height is fixed by an assumed volume for each oxide, which the added thickness mostly repeats.", "note": "This is one small glass. Its step scatters from glass to glass by 0.6 to 1.2 V, depending on the layer, so only the mean of many is a prediction. A state's shares are as the DFT code divides it among the atoms, and another division would give other shares.", "zero_of_the_shifts": "The blank only adds HfO₂ to HfO₂, which should shift nothing, yet its vacuum step lies 0.26 ± 0.05 V from that of the stack with no layer, for an unknown cause. So the zero of these shifts is unsure by about that much, and those from the blank were mostly more negative than the measured ones.", "threshold_shift_of_all_cells_V": {"mean": 0.143, "standard_error": 0.076, "cells": 128, "mean_from_the_stack_with_no_layer": 0.407}, "r2SCAN": {"vacuum_step_hafnia_less_silica_eV": -1.53, "slab_gap_eV": 3.873, "highest_filled_state_shares": {"Si": 0.01, "O": 0.93, "Hf": 0.01, "Be": 0.05, "In": 0.0}, "lowest_empty_state_shares": {"Si": 0.0, "O": 0.38, "Hf": 0.62, "Be": 0.0, "In": 0.0}, "threshold_shift_V": -0.383, "largest_force_left_eV_per_angstrom": 0.094, "dopants": {"Be": {"effective_coordination_number": 3.42, "oxygen_bond_angstrom": 1.614, "share_of_its_oxygens_on_Si": 0.5, "share_of_its_oxygens_on_Hf": 0.5}, "In": {"effective_coordination_number": 4.55, "oxygen_bond_angstrom": 2.125, "share_of_its_oxygens_on_Si": 0.7, "share_of_its_oxygens_on_Hf": 0.5}}, "Si_O_Si_bridges": 40, "oxygens_on_one_Si": 17, "O_O_bonds": 0}, "structure_from_the_learned_potentials": {"cell_angstrom": [10.5, 10.5, 28.0], "elements": "Si Si O O O O Si Si O Si Si Si O O Si O O O O O Si Si Si O Si Si O O Si Si O Si O O O O O Si Si O O O O O O O O O O O Si O Si O O O Si O O O Si O O O O O O O O Si Si O O O O O O O O Hf Hf O Hf Hf O O Hf O O Hf Hf O O O Hf O O O O O O O Hf O O Hf Hf Hf Hf O O Hf Hf O O O Hf Hf O O O O O O Hf O O Hf Hf O O O O Hf O O Hf O O O Hf O Hf O Be Be O O Be O Be O In O Be O O Be O In O", "tags": "01010001011101111101010101100000111011110001101110110101101000011001101012222211222222211221121212121111111222211221222111212212121221111122111111111111111111111", "positions_angstrom": [[0.085, 1.847, 6.296], [1.053, 8.164, 9.324], [5.733, 1.923, 8.959], [3.663, 5.032, 12.175], [9.48, 2.924, 5.665], [9.494, 8.159, 6.236], [8.336, 3.964, 6.292], [7.462, 5.839, 17.097], [6.788, 7.422, 6.006], [3.151, 3.691, 11.366], [6.906, 2.085, 10.068], [4.772, 8.653, 11.164], [6.843, 3.628, 5.717], [9.438, 4.715, 11.943], [3.454, 6.397, 13.056], [2.159, 9.645, 14.29], [6.224, 8.775, 14.555], [8.61, 10.459, 12.77], [8.656, 5.58, 6.187], [6.157, 8.56, 11.879], [0.212, 9.227, 6.587], [10.481, 3.494, 11.598], [4.4, 2.756, 8.564], [10.245, 2.374, 12.741], [8.275, 7.118, 6.668], [8.783, 7.329, 9.758], [1.433, 9.13, 10.533], [4.267, 8.167, 5.225], [3.259, 9.254, 5.975], [3.869, 7.798, 8.343], [1.657, 8.867, 5.864], [5.261, 3.991, 5.978], [5.62, 3.679, 14.452], [7.918, 6.206, 10.539], [6.913, 4.116, 16.948], [4.216, 2.88, 5.353], [3.695, 7.682, 11.977], [4.743, 1.053, 12.057], [7.909, 4.813, 11.33], [3.651, 3.521, 9.812], [1.594, 2.156, 5.747], [10.28, 0.24, 6.1], [2.362, 7.375, 8.771], [4.777, 8.129, 9.644], [7.889, 7.635, 17.302], [8.092, 7.309, 8.288], [8.296, 1.56, 9.404], [1.558, 3.835, 11.553], [7.328, 3.627, 10.382], [3.715, 9.208, 7.545], [7.096, 3.684, 13.85], [8.745, 8.715, 10.637], [5.203, 6.975, 5.904], [6.893, 4.678, 12.558], [8.313, 3.641, 7.872], [6.186, 1.39, 11.378], [8.931, 9.016, 12.229], [0.012, 2.103, 7.898], [10.388, 7.038, 9.613], [4.516, 6.73, 7.344], [3.172, 1.799, 6.024], [5.078, 5.465, 5.278], [3.427, 1.845, 7.635], [0.239, 3.927, 15.261], [10.112, 3.301, 10.032], [3.462, 0.288, 5.468], [4.916, 3.97, 7.59], [4.125, 10.175, 11.363], [3.683, 2.281, 11.992], [9.313, 2.744, 8.766], [9.58, 5.02, 15.356], [0.502, 9.185, 8.206], [8.384, 9.363, 19.154], [4.381, 4.215, 20.962], [1.904, 2.46, 22.72], [4.713, 5.965, 22.774], [9.963, 2.458, 22.775], [1.905, 5.962, 22.721], [1.86, 2.228, 14.908], [4.912, 7.858, 15.826], [3.27, 9.462, 21.247], [7.153, 9.463, 22.719], [5.858, 7.711, 22.349], [0.607, 4.207, 22.35], [4.381, 0.713, 20.963], [1.853, 7.712, 20.762], [0.606, 7.708, 22.349], [0.694, 7.344, 17.221], [4.429, 6.521, 14.315], [0.609, 0.708, 22.35], [8.521, 9.461, 21.247], [7.794, 0.427, 16.412], [4.646, 4.234, 18.24], [9.633, 0.709, 20.962], [4.415, 0.575, 17.982], [7.104, 7.708, 20.762], [9.853, 0.536, 17.693], [1.904, 9.46, 22.72], [9.037, 5.455, 16.815], [7.155, 5.964, 22.722], [8.285, 4.488, 14.589], [6.117, 6.197, 16.182], [4.826, 4.106, 16.17], [2.756, 6.034, 19.088], [3.123, 2.158, 19.118], [9.784, 8.76, 17.676], [6.532, 3.728, 18.83], [3.27, 5.964, 21.248], [5.856, 0.711, 22.35], [4.712, 9.461, 22.774], [7.151, 2.46, 22.719], [2.482, 7.904, 18.337], [3.161, 0.784, 15.157], [9.964, 5.959, 22.772], [1.853, 4.211, 20.764], [0.889, 9.319, 18.757], [8.52, 2.458, 21.248], [8.521, 5.959, 21.247], [4.71, 2.464, 22.775], [4.786, 7.66, 17.914], [2.406, 0.419, 17.038], [9.802, 1.326, 14.851], [9.631, 4.207, 20.963], [6.035, 9.916, 18.518], [3.271, 2.463, 21.247], [7.103, 0.71, 20.763], [8.273, 2.541, 19.161], [5.856, 4.212, 22.351], [1.118, 7.943, 15.263], [7.101, 4.213, 20.764], [10.145, 9.279, 15.796], [1.853, 0.713, 20.762], [9.632, 7.71, 20.96], [6.549, 8.009, 18.764], [8.163, 7.762, 13.068], [1.138, 2.871, 17.672], [7.695, 0.728, 18.44], [2.783, 4.406, 16.439], [4.382, 7.713, 20.961], [9.963, 9.459, 22.774], [1.249, 0.917, 18.534], [7.16, 5.836, 18.77], [2.614, 4.079, 18.453], [3.372, 9.618, 19.123], [0.315, 2.403, 14.4], [6.69, 8.189, 13.234], [10.094, 6.462, 14.692], [4.717, 10.056, 16.17], [9.512, 7.218, 13.523], [2.876, 7.92, 16.27], [9.034, 1.377, 13.455], [4.381, 2.103, 16.309], [1.896, 8.881, 12.414], [5.93, 1.851, 18.458], [9.443, 0.472, 16.038], [7.535, 2.107, 13.724], [4.779, 0.751, 13.664], [1.518, 3.37, 16.072], [10.367, 8.38, 12.849], [6.521, 0.378, 14.81], [1.982, 6.893, 13.566]]}, "structure_after_r2SCAN": {"cell_angstrom": [10.5, 10.5, 28.0], "elements": "Si Si O O O O Si Si O Si Si Si O O Si O O O O O Si Si Si O Si Si O O Si Si O Si O O O O O Si Si O O O O O O O O O O O Si O Si O O O Si O O O Si O O O O O O O O Si Si O O O O O O O O Hf Hf O Hf Hf O O Hf O O Hf Hf O O O Hf O O O O O O O Hf O O Hf Hf Hf Hf O O Hf Hf O O O Hf Hf O O O O O O Hf O O Hf Hf O O O O Hf O O Hf O O O Hf O Hf O Be Be O O Be O Be O In O Be O O Be O In O", "tags": "01010001011101111101010101100000111011110001101110110101101000011001101012222211222222211221121212121111111222211221222111212212121221111122111111111111111111111", "positions_angstrom": [[0.085, 1.847, 6.296], [1.049, 8.159, 9.317], [5.733, 1.923, 8.959], [3.765, 4.845, 12.173], [9.48, 2.924, 5.665], [9.494, 8.159, 6.236], [8.336, 3.964, 6.292], [7.626, 5.484, 17.081], [6.788, 7.422, 6.006], [3.219, 3.512, 11.402], [6.935, 1.993, 10.04], [4.809, 8.475, 11.164], [6.843, 3.628, 5.717], [9.52, 4.535, 12.016], [3.58, 6.246, 12.977], [2.311, 9.324, 14.298], [6.444, 8.474, 14.603], [8.518, 10.134, 12.979], [8.656, 5.58, 6.187], [6.134, 8.225, 11.956], [0.212, 9.227, 6.587], [10.544, 3.306, 11.621], [4.4, 2.756, 8.564], [10.316, 2.11, 12.694], [8.275, 7.118, 6.668], [8.798, 7.239, 9.751], [1.388, 9.094, 10.564], [4.267, 8.167, 5.225], [3.259, 9.254, 5.975], [3.869, 7.798, 8.343], [1.657, 8.867, 5.864], [5.261, 3.991, 5.978], [5.748, 3.442, 14.443], [8.041, 6.023, 10.497], [7.083, 3.764, 16.946], [4.216, 2.88, 5.353], [3.637, 7.495, 11.833], [4.865, 0.873, 12.061], [8.004, 4.679, 11.364], [3.653, 3.444, 9.833], [1.594, 2.156, 5.747], [10.28, 0.24, 6.1], [2.362, 7.375, 8.771], [4.836, 8.072, 9.61], [8.063, 7.271, 17.301], [8.092, 7.309, 8.288], [8.316, 1.507, 9.337], [1.627, 3.618, 11.614], [7.374, 3.51, 10.429], [3.715, 9.208, 7.545], [7.224, 3.489, 13.839], [8.698, 8.569, 10.716], [5.203, 6.975, 5.904], [7.001, 4.562, 12.609], [8.313, 3.641, 7.872], [6.286, 1.208, 11.331], [8.896, 8.72, 12.324], [0.012, 2.103, 7.898], [10.404, 7.009, 9.579], [4.516, 6.73, 7.344], [3.172, 1.799, 6.024], [5.078, 5.465, 5.278], [3.427, 1.845, 7.635], [0.413, 3.611, 15.258], [10.133, 3.23, 10.053], [3.462, 0.288, 5.468], [4.916, 3.97, 7.59], [4.228, 10.01, 11.376], [3.812, 2.11, 11.997], [9.313, 2.744, 8.766], [9.751, 4.712, 15.359], [0.502, 9.185, 8.206], [8.582, 8.99, 19.157], [4.58, 3.826, 20.97], [2.104, 2.07, 22.728], [4.913, 5.575, 22.782], [10.163, 2.068, 22.782], [2.104, 5.573, 22.729], [2.019, 1.875, 14.924], [5.104, 7.56, 15.832], [3.47, 9.072, 21.255], [7.353, 9.074, 22.726], [6.058, 7.321, 22.356], [0.806, 3.817, 22.358], [4.58, 0.323, 20.971], [2.052, 7.323, 20.769], [0.805, 7.319, 22.356], [0.873, 6.976, 17.221], [4.686, 6.509, 14.096], [0.809, 0.318, 22.358], [8.721, 9.071, 21.255], [7.977, 0.08, 16.36], [4.83, 3.826, 18.281], [9.833, 0.32, 20.97], [4.612, 0.186, 17.98], [7.303, 7.319, 20.769], [10.04, 0.168, 17.686], [2.104, 9.07, 22.728], [9.214, 5.1, 16.831], [7.354, 5.574, 22.729], [8.431, 4.234, 14.604], [6.282, 5.866, 16.169], [4.995, 3.681, 16.214], [2.949, 5.652, 19.094], [3.306, 1.763, 19.123], [9.976, 8.405, 17.676], [6.737, 3.352, 18.835], [3.469, 5.574, 21.255], [6.055, 0.321, 22.357], [4.912, 9.071, 22.782], [7.35, 2.07, 22.727], [2.685, 7.519, 18.337], [3.35, 0.431, 15.161], [10.163, 5.569, 22.78], [2.053, 3.822, 20.772], [1.081, 8.946, 18.758], [8.72, 2.068, 21.256], [8.72, 5.569, 21.255], [4.91, 2.075, 22.783], [4.964, 7.301, 17.94], [2.584, 0.055, 17.039], [9.948, 1.016, 14.828], [9.83, 3.817, 20.971], [6.244, 9.539, 18.5], [3.47, 2.074, 21.255], [7.302, 0.321, 20.771], [8.461, 2.156, 19.166], [6.055, 3.823, 22.358], [1.309, 7.606, 15.28], [7.3, 3.823, 20.772], [10.338, 8.953, 15.802], [2.053, 0.324, 20.77], [9.831, 7.32, 20.968], [6.736, 7.632, 18.777], [8.199, 7.378, 13.074], [1.329, 2.504, 17.672], [7.892, 0.355, 18.393], [2.967, 4.049, 16.452], [4.581, 7.323, 20.968], [10.163, 9.069, 22.782], [1.448, 0.529, 18.542], [7.342, 5.459, 18.762], [2.799, 3.695, 18.474], [3.558, 9.247, 19.128], [0.485, 2.09, 14.439], [6.681, 7.741, 13.285], [10.244, 6.156, 14.692], [4.839, 9.683, 16.18], [9.591, 6.916, 13.552], [3.066, 7.527, 16.266], [9.151, 1.181, 13.462], [4.54, 1.731, 16.316], [1.882, 8.681, 12.409], [6.137, 1.481, 18.401], [9.623, 0.114, 16.017], [7.694, 1.931, 13.656], [4.98, 0.519, 13.659], [1.697, 3.024, 16.089], [10.376, 8.135, 12.871], [6.863, 0.026, 14.605], [2.111, 6.63, 13.568]]}, "run_times": ["melt and quench of 2 cells with the learned potential PET-MAD, 64 runs (161 atoms): 4,097 to 6,039 s each on 4 vCPUs (AMD EPYC).", "r²SCAN relaxation, 128 runs (161 atoms): 120 to 942 s each on 16 vCPUs (AMD EPYC, Intel Xeon).", "HSE06 single point, 4 runs (161 atoms): 430 to 622 s each on 16 vCPUs (AMD EPYC)."]}